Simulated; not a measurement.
{"molecule": "YHEt2", "what": "How diethylhydridoyttrium ionises, takes up an electron and breaks into ions, in the gas", "formula": "C4H11Y", "ligands": {"Et": "ethyl"}, "about": "Each species is calculated as one molecule in vacuum, in its lowest form found. Molecules are chosen to fill series, and some have never been made.", "note": "YHEt2 has 2 further Y–C contacts at a bonding distance (2.70 Å) and 2 further Y–H contacts at a bonding distance (2.35, 2.36 Å).", "series": ["The ions of MHEt2, in the gas", "The ions of YEt2X, in the gas", "The ions of YHX2, in the gas", "The ions of YH₃₋ₙEtₙ, in the gas", "Ions by the loss of H from MHEt2, in the gas", "Ions by the loss of X from YEt2X, in the gas", "Ions by the loss of H from YHX2, in the gas", "Ions by the loss of Et from MHEt2, in the gas", "Ions by the loss of Et from YEt2X, in the gas", "Ions by the loss of X from YHX2, in the gas"], "method": {"program": "PySCF 2.15.1, with density fitting. Our own code converges most of its orbitals, by direct minimisation, moves the atoms, and does some of its sums in a faster order.", "structures": "Relaxed in ωB97X-D3(BJ) and def2-TZVP (def2-SVP on C and H past 12 atoms), with core potentials beyond Kr, and with diffuse s and p functions for an anion. Differences of its forces gave the harmonic vibrations. Hirshfeld's charges and spins rest on spherical, spin-restricted Hartree–Fock atoms in their ground configurations, with fractional fillings.", "search": "A neutral's shapes, conformers and spins were searched with the learned potential OrbMol-v2, and then with DFT. Each ion was relaxed in its likely spins, first in def2-SVP, from the neutral's structure, from forms that the potential proposed and, with up to 8 atoms, from stretched and bent ones. It's the lowest form that any start reached, even if its bonds changed. Other isomers weren't searched for, and may lie lower.", "energies": "Differences of single points on those structures, with all electrons and scalar relativity (X2C), in x2c-TZVPPall with diffuse s, p and d functions (on H, x2c-TZVPall with a diffuse s). Each electronic state is the lowest found in ωB97X-D3(BJ), and the other methods start from it. Open shells are unrestricted, and so is a singlet where that was found to lower it. The main method is ωB97M-V, whose VV10 term is added after convergence, and B2GP-PLYP is a double hybrid. Each species has the spin that is lowest in ωB97M-V, unless all three other functionals put another lower. PBE0, and r²SCAN more so, tend to spread a hole or an extra electron too widely, which makes such ions too stable. An anion counts only if it holds its electron, in ωB97M-V and at its own structure, since the energy of one that doesn't depends on the basis.", "CCSD(T)": "On BHandHLYP's determinant of the same state, in x2c-QZVPPall with diffuse s to f functions (on H, x2c-TZVPPall with diffuse s and p). The empty orbitals are cut to the natural ones with fillings over about 10⁻⁴, and MP2 adds the rest. The valence is correlated, with the outer core of groups 1 to 12 and the filled d shell of groups 13 and 14. It isn't extrapolated to a complete basis.", "shared_terms": "Every method's value includes the same spin–orbit shift, from two-component X2C with Boettger's screening, in a split-valence basis, with 30% exact and 70% non-collinear Slater exchange, whose spin part is scaled where a transition metal's spin would otherwise change. In tests that scaling itself lowered a state by up to 0.14 eV (2% of an ionisation energy), and which states had it isn't recorded. The shift can also miss much of a degenerate level's lowering, which matters most in small radicals of heavy metals. Adiabatic values and thresholds are for 0 K, with the same unscaled zero-point energies. Vertical ones have none. An affinity is positive where the anion lies below the neutral.", "neutrals_whose_search_was_refined_in_PBE0-D3(BJ)_in_dft": ["YHEt2", "YEt2", "C2H5"]}, "checks_against_measurements": ["On 24 measured vertical ionisation energies of transition metals' compounds (d⁰ and d¹⁰ halides and oxides, metallocenes and two carbonyls), ωB97M-V is off by a mean of 0.22 eV (2.3%), which passes the limit of 5% that was set beforehand, as do its trends. It had no case like this one, so this counts as unchecked.", "On 23 measured adiabatic ionisation energies of transition metals' compounds (small oxides, carbonyls, Cp compounds and three monofluorides), ωB97M-V is off by a mean of 0.22 eV (2.9%), which passes the limit of 5% that was set beforehand, as do its trends. It had no case like this one, so this counts as unchecked.", "On 36 measured adiabatic electron affinities of transition metals' compounds (mostly oxides and carbonyls, with only two halides), ωB97M-V is off by a mean of 0.20 eV (9.8%), which passes the limit of 12% that was set beforehand, as do its trends. It had no case like this one, so this counts as unchecked.", "On 14 measured vertical detachment energies (two thirds of them of metal halides' closed-shell anions), ωB97M-V is off by a mean of 0.13 eV (2.7%), but that is too few to judge. It gave no value for 1 more. Its mean signed error is -2.0%, and its largest is 0.22 eV. Its differences between related molecules are 17% off, and 5 of the 5 that are clearly not zero have the right sign. The other methods' mean errors are PBE0-D3(BJ) 11.1% on 14, r²SCAN-D4 15.0% on 14, B2GP-PLYP-D3(BJ) 5.4% on 14, CCSD(T) 1.2% on 14.", "On 16 measured thresholds of dissociative ionisation (of halomethanes, three hydrides and three carbonyls), ωB97M-V is off by a mean of 0.25 eV (2.1%), which passes the limit of 3% that was set beforehand, as do its trends. It had no case like this one, so this counts as unchecked.", "Vertical affinities and the other thresholds have no check of their own."], "check_of_the_search": "120 of these molecules, of up to 25 atoms, were drawn at random and calculated again from other starts, with twice the search. Of 63 main-group ones, 59 kept their ionisation energies and adiabatic affinity within 0.05 eV (about 0.5% of an ionisation energy), and in 1 a value changed by over 0.2 eV or only one search found the ion. Of 57 with a transition metal, 54 kept their ionisation energies and adiabatic affinity within 0.05 eV (about 0.5% of an ionisation energy), and in none a value changed by over 0.2 eV or only one search found the ion.", "check_in_a_second_code": "Psi4 1.11 repeated ωB97M-V's single points for 56 small molecules drawn at random, from its own first guess and with no search for the electronic state. Of 99 adiabatic ionisation energies and affinities, 88 agree within 0.02 eV (about 0.2% of an ionisation energy, or 1% of an affinity), and 9 differ by over 0.1 eV. In 8 of those Psi4's total energies are the higher, as they would be if it stopped in a higher state. The median difference is 0.3 meV. ", "ionisation": {"vertical_ionisation_energy": {"eV": {"ωB97M-V": 8.19, "PBE0-D3(BJ)": 7.85, "r²SCAN-D4": 7.68, "B2GP-PLYP-D3(BJ)": 8.0, "CCSD(T)": 8.17}, "agreement": "They agree on its sign, and span 0.51 eV (6% of ωB97M-V's).", "of_which_eV": {"spin–orbit": -0.01}}, "adiabatic_ionisation_energy": {"the_ion_is": "rearranged", "eV": {"ωB97M-V": 7.32, "PBE0-D3(BJ)": 7.18, "r²SCAN-D4": 7.07, "B2GP-PLYP-D3(BJ)": 7.23, "CCSD(T)": 7.33}, "agreement": "They agree on its sign, and span 0.26 eV (4% of ωB97M-V's).", "of_which_eV": {"zero-point": 0.01, "spin–orbit": 0.0}}, "the_ion's_relaxation_from_the_neutral's_structure_in_ωB97M-V_eV": -0.89, "the_orbital_that_is_emptied_in_ωB97M-V": {"percent_on": {"C 2p": 69, "Y 4d": 13, "H 1s": 7, "C 2s": 4, "beyond the free atoms' filled and partly filled shells": 4}, "rms_radius_Å": 2.1, "without_that_electron_it_is_a": "doublet"}, "notes": ["YHEt2⁺ has 1 new Y–H contact at a bonding distance (2.53 Å).", "A spectrum is unlikely to show the adiabatic value, since that form is so unlike the neutral, and a barrier may lie between them.", "In the search's def2-SVP, the lowest form with the neutral's bonds is a doublet 0.1 eV higher, which may not be a minimum."]}, "attachment": {"adiabatic_electron_affinity": {"the_ion_is": "rearranged", "eV": {"ωB97M-V": 0.4, "PBE0-D3(BJ)": 0.55, "r²SCAN-D4": 0.54, "B2GP-PLYP-D3(BJ)": 0.53, "CCSD(T)": 0.61}, "agreement": "They agree on its sign, and span 0.21 eV (52% of ωB97M-V's).", "of_which_eV": {"zero-point": 0.03, "spin–orbit": 0.0}}, "anion's_vertical_detachment_energy": {"the_ion_is": "rearranged", "eV": {"ωB97M-V": 0.75, "PBE0-D3(BJ)": 0.88, "r²SCAN-D4": 0.89, "B2GP-PLYP-D3(BJ)": 0.86, "CCSD(T)": 0.94}, "agreement": "They agree on its sign, and span 0.19 eV (25% of ωB97M-V's).", "of_which_eV": {"spin–orbit": 0.0}}, "the_extra_electron's_orbital_in_the_relaxed_anion_in_ωB97M-V": {"percent_on": {"Y 5s": 35, "Y 4d": 24, "beyond the free atoms' filled and partly filled shells": 33}, "rms_radius_Å": 2.7, "without_that_electron_it_is_a": "singlet"}, "notes": ["At the neutral's structure, YHEt2⁻ isn't bound in these calculations, so no vertical affinity is given.", "YHEt2⁻ has 2 stretched or broken Y–H bonds (3.21, 3.45 Å).", "A spectrum is unlikely to show the adiabatic value, since that form is so unlike the neutral, and a barrier may lie between them.", "With its dipole of 3.0 D in ωB97M-V, the neutral may hold an electron very weakly at its own structure, farther out than these bases reach."]}, "breaking": {"a_threshold_is": "The least energy that an electron has to bring, for two parts at rest in their lowest forms. An ion can appear later than that, since no barrier or rate of breaking is calculated, and attachment happens only at the molecule's resonances, which aren't calculated either. A negative threshold means that the step gives out energy. To break a bond into neutrals or an ion pair, an electron usually has to excite the molecule first, which can take several eV more than the energy given. Only the breaks that are listed were calculated, and another, such as one within a ligand or the loss of H2 or HX, may need less.", "breaks": [{"parts": [{"species": "YEt2", "name": "diethylyttrium", "spins": {"YEt2": "doublet", "YEt2⁺": "singlet", "YEt2⁻": "singlet"}, "in_ωB97M-V_eV": {"adiabatic ionisation energy": 5.06, "adiabatic electron affinity, to YEt2⁻ (rearranged)": 0.81}, "notes": ["YEt2 has 2 further Y–C contacts at a bonding distance (2.75 Å) and 2 further Y–H contacts at a bonding distance (2.38 Å).", "YEt2⁻ has 2 stretched or broken Y–H bonds (3.64 Å)."]}, {"species": "H", "name": "hydrogen atom", "spins": {"H": "doublet", "H⁺": "singlet", "H⁻": "singlet"}, "in_ωB97M-V_eV": {"adiabatic ionisation energy": 13.45, "adiabatic electron affinity": 0.76}}], "thresholds": [{"bond dissociation energy at 0 K": "YHEt2 → YEt2 + H", "eV": {"ωB97M-V": 3.23, "PBE0-D3(BJ)": 2.98, "r²SCAN-D4": 3.03, "B2GP-PLYP-D3(BJ)": 3.06, "CCSD(T)": 3.14}, "agreement": "They agree on its sign, and span 0.25 eV (8% of ωB97M-V's).", "of_which_eV": {"zero-point": -0.14, "spin–orbit": 0.0}}, {"dissociative ionisation": "e⁻ + YHEt2 → YEt2⁺ + H + 2 e⁻", "eV": {"ωB97M-V": 8.29, "PBE0-D3(BJ)": 8.1, "r²SCAN-D4": 8.12, "B2GP-PLYP-D3(BJ)": 8.17, "CCSD(T)": 8.3}, "agreement": "They agree on its sign, and span 0.20 eV (2% of ωB97M-V's).", "of_which_eV": {"zero-point": -0.09, "spin–orbit": 0.0}, "dissociation_energy_of_YHEt2⁺_into_these_in_ωB97M-V_eV": 0.97}, {"dissociative ionisation": "e⁻ + YHEt2 → YEt2 + H⁺ + 2 e⁻", "eV": {"ωB97M-V": 16.68, "PBE0-D3(BJ)": 16.61, "r²SCAN-D4": 16.64, "B2GP-PLYP-D3(BJ)": 16.64, "CCSD(T)": 16.74}, "agreement": "They agree on its sign, and span 0.13 eV (1% of ωB97M-V's).", "of_which_eV": {"zero-point": -0.14, "spin–orbit": 0.0}, "dissociation_energy_of_YHEt2⁺_into_these_in_ωB97M-V_eV": 9.36}, {"dissociative attachment": "e⁻ + YHEt2 → YEt2⁻ (rearranged) + H", "eV": {"ωB97M-V": 2.42, "PBE0-D3(BJ)": 2.27, "r²SCAN-D4": 2.44, "B2GP-PLYP-D3(BJ)": 2.22, "CCSD(T)": 2.12}, "agreement": "They agree on its sign, and span 0.32 eV (13% of ωB97M-V's).", "of_which_eV": {"zero-point": -0.14, "spin–orbit": 0.0}, "dissociation_energy_of_YHEt2⁻_into_these_in_ωB97M-V_eV": 2.82}, {"dissociative attachment": "e⁻ + YHEt2 → YEt2 + H⁻", "eV": {"ωB97M-V": 2.47, "PBE0-D3(BJ)": 2.39, "r²SCAN-D4": 2.35, "B2GP-PLYP-D3(BJ)": 2.55, "CCSD(T)": 2.42}, "agreement": "They agree on its sign, and span 0.20 eV (8% of ωB97M-V's).", "of_which_eV": {"zero-point": -0.14, "spin–orbit": 0.0}, "dissociation_energy_of_YHEt2⁻_into_these_in_ωB97M-V_eV": 2.86}, {"ion pair": "e⁻ + YHEt2 → YEt2⁺ + H⁻ + e⁻", "eV": {"ωB97M-V": 7.53, "PBE0-D3(BJ)": 7.52, "r²SCAN-D4": 7.44, "B2GP-PLYP-D3(BJ)": 7.66, "CCSD(T)": 7.58}, "agreement": "They agree on its sign, and span 0.22 eV (3% of ωB97M-V's).", "of_which_eV": {"zero-point": -0.09, "spin–orbit": 0.0}}]}, {"parts": [{"species": "YHEt", "name": "ethylhydridoyttrium", "spins": {"YHEt": "doublet", "YHEt⁺": "singlet", "YHEt⁻": "singlet"}, "in_ωB97M-V_eV": {"adiabatic ionisation energy, to YHEt⁺ (rearranged)": 5.46, "adiabatic electron affinity": 0.87}, "notes": ["YHEt⁺ has 1 new Y–C contact at a bonding distance (2.47 Å) and 2 new Y–H contacts at a bonding distance (2.48, 2.49 Å).", "In the search's def2-SVP, the lowest form with the neutral's bonds is a triplet 2.2 eV higher, which may not be a minimum."]}, {"species": "C2H5", "name": "ethyl radical", "spins": {"C2H5": "doublet", "C2H5⁺": "singlet", "C2H5⁻": "singlet"}, "in_ωB97M-V_eV": {"adiabatic ionisation energy": 7.99, "adiabatic electron affinity": -0.24}}], "thresholds": [{"bond dissociation energy at 0 K": "YHEt2 → YHEt + C2H5", "eV": {"ωB97M-V": 2.9, "PBE0-D3(BJ)": 2.71, "r²SCAN-D4": 2.64, "B2GP-PLYP-D3(BJ)": 2.78, "CCSD(T)": 2.89}, "agreement": "They agree on its sign, and span 0.26 eV (9% of ωB97M-V's).", "of_which_eV": {"zero-point": -0.1, "spin–orbit": 0.0}}, {"dissociative ionisation": "e⁻ + YHEt2 → YHEt⁺ (rearranged) + C2H5 + 2 e⁻", "eV": {"ωB97M-V": 8.36, "PBE0-D3(BJ)": 8.25, "r²SCAN-D4": 8.14, "B2GP-PLYP-D3(BJ)": 8.34, "CCSD(T)": 8.42}, "agreement": "They agree on its sign, and span 0.28 eV (3% of ωB97M-V's).", "of_which_eV": {"zero-point": -0.06, "spin–orbit": 0.0}, "dissociation_energy_of_YHEt2⁺_into_these_in_ωB97M-V_eV": 1.04}, {"dissociative ionisation": "e⁻ + YHEt2 → YHEt + C2H5⁺ + 2 e⁻", "eV": {"ωB97M-V": 10.9, "PBE0-D3(BJ)": 10.88, "r²SCAN-D4": 10.93, "B2GP-PLYP-D3(BJ)": 10.87, "CCSD(T)": 10.98}, "agreement": "They agree on its sign, and span 0.11 eV (1% of ωB97M-V's).", "of_which_eV": {"zero-point": -0.06, "spin–orbit": 0.0}, "dissociation_energy_of_YHEt2⁺_into_these_in_ωB97M-V_eV": 3.58}, {"dissociative attachment": "e⁻ + YHEt2 → YHEt⁻ + C2H5", "eV": {"ωB97M-V": 2.04, "PBE0-D3(BJ)": 1.93, "r²SCAN-D4": 1.94, "B2GP-PLYP-D3(BJ)": 1.91, "CCSD(T)": 1.77}, "agreement": "They agree on its sign, and span 0.27 eV (13% of ωB97M-V's).", "of_which_eV": {"zero-point": -0.13, "spin–orbit": 0.0}, "dissociation_energy_of_YHEt2⁻_into_these_in_ωB97M-V_eV": 2.43}, {"dissociative attachment": "e⁻ + YHEt2 → YHEt + C2H5⁻", "eV": {"ωB97M-V": 3.15, "PBE0-D3(BJ)": 3.1, "r²SCAN-D4": 3.08, "B2GP-PLYP-D3(BJ)": 3.12, "CCSD(T)": 3.11}, "agreement": "They agree on its sign, and span 0.07 eV (2% of ωB97M-V's).", "of_which_eV": {"zero-point": -0.14, "spin–orbit": 0.0}, "dissociation_energy_of_YHEt2⁻_into_these_in_ωB97M-V_eV": 3.55}, {"ion pair": "e⁻ + YHEt2 → YHEt⁺ (rearranged) + C2H5⁻ + e⁻", "eV": {"ωB97M-V": 8.6, "PBE0-D3(BJ)": 8.64, "r²SCAN-D4": 8.58, "B2GP-PLYP-D3(BJ)": 8.68, "CCSD(T)": 8.64}, "agreement": "They agree on its sign, and span 0.10 eV (1% of ωB97M-V's).", "of_which_eV": {"zero-point": -0.1, "spin–orbit": 0.0}}]}], "notes": ["In ωB97M-V the lowest dissociative ionisation here is e⁻ + YHEt2 → YEt2⁺ + H + 2 e⁻, at 8.29 eV. It's the lowest in the other methods too.", "In ωB97M-V the lowest dissociative attachment here is e⁻ + YHEt2 → YHEt⁻ + C2H5, at 2.04 eV. It's the lowest in the other methods too."]}, "structures": [{"species": "YHEt2", "spin": "singlet", "in_ωB97X-D3(BJ)": {"parts": [{"part": "Y", "count": 1, "Hirshfeld_charge_e": 0.68}, {"part": "H", "count": 1, "distances_Å": {"Y–H": 2.024}, "Hirshfeld_charge_e": -0.28}, {"part": "Et", "count": 2, "distances_Å": {"Y–C": 2.316}, "Hirshfeld_charge_e": -0.2}], "angles_degrees": {"C–Y–C": [117], "C–Y–H": [119]}, "zero_point_energy_eV": 3.532, "atoms_Å": "Y 0.000 0.000 0.000; H -1.807 0.760 -0.505; C 0.115 -1.165 2.438; C 0.111 -2.004 1.156; H 0.499 -0.104 2.299; H -0.897 -1.035 2.858; H 0.767 -1.523 3.252; H -0.709 -2.738 1.167; H 1.065 -2.546 1.032; C 2.072 1.725 -0.214; C 1.871 0.595 -1.228; H 1.604 1.526 0.804; H 3.114 1.945 0.071; H 1.612 2.672 -0.544; H 2.698 -0.136 -1.178; H 1.817 0.990 -2.254"}}, {"species": "YHEt2⁺", "spin": "doublet", "⟨S²⟩_in_ωB97M-V": 0.75, "starts_relaxed": {"by the learned potential": 26, "by DFT": 3}, "in_ωB97X-D3(BJ)": {"parts": [{"part": "Y", "count": 1, "Hirshfeld_charge_e": 0.85, "Hirshfeld_spin": 0.13}, {"part": "H", "count": 1, "distances_Å": {"Y–H": 1.933}, "Hirshfeld_charge_e": -0.23, "Hirshfeld_spin": 0.01}, {"part": "Et", "count": 1, "distances_Å": {"Y–C": 2.226}, "Hirshfeld_charge_e": -0.02, "Hirshfeld_spin": 0.0}, {"part": "Et", "count": 1, "distances_Å": {"Y–C": 2.673}, "Hirshfeld_charge_e": 0.4, "Hirshfeld_spin": 0.87}], "angles_degrees": {"C–Y–C": [113], "C–Y–H": [109, 116]}, "zero_point_energy_eV": 3.538, "atoms_Å": "Y 0.000 0.000 0.000; H -0.702 -1.800 0.039; C -0.604 0.944 2.245; C -1.434 1.366 1.017; H -0.895 1.405 3.200; H 0.482 1.209 2.146; H -0.659 -0.154 2.437; H -1.422 2.458 0.878; H -2.476 1.021 1.115; C -0.619 0.412 -2.543; C 0.782 0.916 -2.386; H -0.968 0.598 -3.579; H -1.359 0.952 -1.913; H -0.721 -0.685 -2.409; H 0.961 1.991 -2.260; H 1.623 0.311 -2.748"}}, {"species": "YHEt2⁻", "spin": "doublet", "⟨S²⟩_in_ωB97M-V": 0.75, "starts_relaxed": {"by the learned potential": 26, "by DFT": 3}, "in_ωB97X-D3(BJ)": {"parts": [{"part": "Y", "count": 1, "Hirshfeld_charge_e": 0.12, "Hirshfeld_spin": 0.91}, {"part": "H", "count": 1, "distances_Å": {"Y–H": 2.063}, "Hirshfeld_charge_e": -0.3, "Hirshfeld_spin": 0.01}, {"part": "Et", "count": 2, "distances_Å": {"Y–C": 2.385}, "Hirshfeld_charge_e": -0.42, "Hirshfeld_spin": 0.05}], "angles_degrees": {"C–Y–C": [102], "C–Y–H": [106, 108]}, "zero_point_energy_eV": 3.504, "atoms_Å": "Y 0.000 0.000 0.000; H -0.602 -1.523 -1.255; C -1.774 2.350 1.521; C -1.941 0.893 1.061; H -2.667 2.786 2.015; H -1.528 3.016 0.674; H -0.941 2.453 2.242; H -2.789 0.816 0.346; H -2.227 0.257 1.926; C -0.558 2.086 -2.307; C 0.656 1.811 -1.401; H -0.400 2.874 -3.072; H -1.440 2.400 -1.717; H -0.867 1.177 -2.858; H 0.926 2.725 -0.834; H 1.542 1.562 -2.020"}}], "run_times": ["ωB97X-D3(BJ) relaxations of a neutral species, with its vibrations, and its single points in four functionals and with spin–orbit coupling, and its ions at that structure, its Hartree–Fock orbitals and its dipole in small fields, in PySCF, 2 runs (15 to 16 atoms): 446 to 690 s each on 8 vCPUs (AMD EPYC, Intel Xeon).", "CCSD(T) in a quadruple-zeta basis, in PySCF, 11 runs (15 to 16 atoms): 188 to 1,691 s each on 16 vCPUs (AMD EPYC, Intel Xeon).", "search over the ions' shapes, conformers and spins, with the learned potential OrbMol-v2, 4 runs (7 to 16 atoms): 40 to 85 s each on 4 vCPUs (AMD EPYC).", "ωB97X-D3(BJ) relaxations of a cation, with its vibrations, and its single points in four functionals and with spin–orbit coupling, in PySCF, 2 runs (15 to 16 atoms): 489 to 579 s each on 8 vCPUs (AMD EPYC).", "ωB97X-D3(BJ) relaxations of an anion, with its vibrations, and its single points in four functionals and with spin–orbit coupling, in PySCF, 2 runs (15 to 16 atoms): 709 to 829 s each on 8 vCPUs (Intel Xeon).", "ωB97X-D3(BJ) relaxations of a neutral species, with its vibrations, and its single points in four functionals and with spin–orbit coupling, and its ions at that structure, its Hartree–Fock orbitals and its dipole in small fields, in PySCF, 3 runs (1 to 9 atoms): 6 to 500 s each on 4 vCPUs (AMD EPYC).", "CCSD(T) in a quadruple-zeta basis, in PySCF, 6 runs (1 to 7 atoms): 4 to 39 s each on 4 vCPUs (AMD EPYC).", "ωB97X-D3(BJ) relaxations of a cation, with its vibrations, and its single points in four functionals and with spin–orbit coupling, in PySCF, 3 runs (1 to 9 atoms): 4 to 268 s each on 4 vCPUs (AMD EPYC).", "ωB97X-D3(BJ) relaxations of an anion, with its vibrations, and its single points in four functionals and with spin–orbit coupling, in PySCF, 3 runs (1 to 9 atoms): 4 to 757 s each on 4 vCPUs (AMD EPYC, Intel Xeon).", "search over shapes, conformers and spins, with the learned potential OrbMol-v2 (9 atoms): 25 s on 4 vCPUs (AMD EPYC).", "CCSD(T) in a quadruple-zeta basis, in PySCF, 3 runs (9 atoms): 59 to 347 s each on 8 vCPUs (AMD EPYC, Intel Xeon)."]}